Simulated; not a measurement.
{"film": "amorphous In–Ga–Zn oxide (In:Ga:Zn = 4:2:3)", "defect": "an oxygen vacancy", "method": "Plane-wave PAW DFT in VASP 6.6.1, with the potentials In_d, Ga_d_GW, Zn, O and H, at 450 eV, in a periodic amorphous cell of about 72 metal atoms, made self-consistent at the one k-point (¼, ¼, ¼). Each run begins with a rough one in PBEsol, which in a charged cell gives a BRMIX warning, as it starts from neutral atoms. Every run is a single point at a structure that r²SCAN relaxed in our DFT code, in a cell that a learned potential had quenched. A defect's structure is a minimum from a search about one site. It needn't be the lowest there, nor its charge the stable one. The cell has one defect for about 100 O, and a uniform background cancels any charge. Its O are matched to the perfect film's by the least movement, which also names any vacant site, and a distance from the defect is from the nearest of that site and its H. r²SCAN and LAK are meta-GGAs, and HSE06 is a screened hybrid. A shift is a core electron's binding energy, as XPS sees it, less its element's mean in the perfect cell. An initial-state shift has no hole, and is that of the depth of r²SCAN's 1s level, for the metals too. A shift with the hole comes from the cost in total energy of taking an electron from one atom's O 1s, In 3d, Ga 2p or Zn 2p shell and out of the cell, while the valence electrons relax, without spin, and the atoms and the other core electrons are held. That cost less the 1s level's depth is set against its mean over eight O, or two atoms of that metal, drawn at random from the perfect cell, and the difference is added to the initial-state shift. A defect's cell is aligned with the perfect one on the levels of the half of the atoms that lie furthest from the defect. The atoms described are any hydroxyl's O, the nearest metal to any H on metal and, where electrons are trapped, the nearby metal or pair of metals whose spheres gain most s electrons in r²SCAN. Beside an H, those must also match the metals that hold the electrons in our DFT code. If that leaves no O or no metal, the most changed one is added, which is that within 4 Å whose 1s level the defect moves most, up or down. In, Ga and Zn count as bonded to O within 2.65, 2.35 and 2.5 Å, and to H within 2.45, 2.2 and 2.25, and H to O within 1.3.", "film's_making": "The film is modelled by 6 cubic, periodic and stoichiometric cells of 168 atoms, with no surface and no hydrogen of their own. A learned potential cooled each from a melt, at 10 K/ps from 1,900 to 700 K, at no pressure. 2 more of this film's cells were dropped for beginning to crystallise. r²SCAN relaxed the cells to zero pressure, though a cube keeps a shear stress of about 1 GPa, and aged them: it put a vacancy (neutral, and +2) or a proton at each O, or a hydride beside each metal atom, relaxed, undid that and relaxed again, and kept any form that was over 0.04 eV lower with no O–O or metal–metal bond. A wider search can still find lower ones. A sputtered or ALD film isn't made so, and its structure may differ.", "known_errors": "An initial-state shift can have the wrong sign beside a defect: in our first 450 or so defects, r²SCAN's hole added 0.4 to 1.0 eV at a hydroxyl, and took 0.3 to 1.0 eV from a metal with trapped electrons, 0.2 ± 0.1 from a hydride's metal and 0.1 ± 0.2 from an O beside a vacancy. Beside a charged defect that was alone, with no free carriers, the shifts would be roughly 0.2 eV higher for each positive charge and lower for each negative one, which can be 100% of them, and that isn't added. The few drawn atoms leave the zero of the shifts with a hole unsure by about 0.04 eV, or 8% of a shift of 0.5 eV. In five defects' cells, a cutoff of 600 eV or four k-points moved r²SCAN's shifts by at most 0.01 eV, or 2% of their mean size. Between gases, such shifts were within about 5% of those of PySCF with all electrons, though each metal had only two or three gases. No larger cell was tried, and no second code has repeated a film.", "lab_check": "Against hydroxyls' measured O 1s shifts in eight crystalline hydroxides and oxyhydroxides, r²SCAN's were 14% (0.16 eV) off on average, mostly too small, which passes our bar of 25%. LAK's and HSE06's were 12% off. In amorphous InGaZnO₄, ZnGa₂O₄ and ZnAl₂O₄, seven separations of O 1s from a metal's line, less the same in that metal's own oxide, were 92% (0.23 eV) off in r²SCAN, which misses that bar, though the sources themselves scatter by 0.1 to 0.3 eV. The shifts of metal–metal bonds in GaSe and InSe had the right sign and were 33% too small, but are too few for a test. No shift at a vacancy or a hydride was checked.", "series": "XPS shifts: oxygen vacancies in amorphous In–Ga–Zn oxide (In:Ga:Zn = 4:2:3)", "cell": {"name": "cell 1, site 87", "atoms_with_no_defect": "In32 Ga16 Zn24 O96", "side_Å": 12.83, "film's_density_g/cm³": 6.04}, "charge": "0", "metals_about_the_vacant_site_in_the_perfect_film": "InGa2", "atoms_within_4_Å_of_the_defect_or_described_below,_by_their_numbers_in_this_cell,_xyz_in_Å": "the vacant site: 0.00 0.00 0.00; Ga 36: -0.01 1.49 -0.26; In 19: -1.37 -0.74 -0.75; O 146: 1.85 -0.91 -1.47; O 130: 1.81 2.03 -0.32; O 73: -0.26 2.55 1.24; Ga 47: 1.22 -1.31 2.24; In 28: 0.98 0.49 -2.76; O 86: -0.30 -0.60 2.90; O 72: -0.40 2.07 -2.10; O 148: -2.83 -0.37 0.93; O 162: 1.02 -2.72 1.06; O 80: -0.75 -0.78 -2.99; Zn 63: -0.22 1.35 2.89; O 84: 2.72 -0.44 1.63; Zn 67: 1.59 -2.72 -0.95; O 154: -2.55 2.21 -0.16; O 87: -1.77 -2.79 -0.76; O 102: -3.14 -0.25 -1.96; In 21: 3.81 -0.69 -0.81", "atoms": [{"line": "O 1s of atom 154", "is": "the most changed O within 4 Å", "neighbours_(and_how_many_O_each_metal_has)": "Ga at 1.82 Å (4 O), Zn at 1.99 Å (5 O), In at 2.08 Å (6 O)", "from_the_defect_Å": 3.38, "in_the_perfect_film": "Ga at 1.85 Å (4 O), Zn at 2.09 Å (5 O), In at 2.11 Å (6 O), Ga at 2.32 Å (5 O)", "moved_from_there_Å": 0.25, "initial-state_shift_in_r²SCAN_eV": -0.34, "of_which_the_change_from_the_perfect_film_eV": -0.47, "shift_with_the_hole_eV": {"r²SCAN": -0.22, "LAK": -0.24, "HSE06": -0.24}}, {"line": "In 3d of atom 19", "is": "a metal with a share of the trapped electrons", "neighbours": "O at 2.09, 2.19, 2.26 and 2.32 Å; nearest metal Ga at 2.65 Å", "from_the_defect_Å": 1.73, "in_the_perfect_film": "O at 2.04, 2.05, 2.10, 2.20 and 2.20 Å; nearest metal Ga at 3.25 Å", "moved_from_there_Å": 0.32, "s_electrons_gained_in_r²SCAN": 0.12, "initial-state_shift_in_r²SCAN_eV": 0.11, "of_which_the_change_from_the_perfect_film_eV": 0.04, "shift_with_the_hole_eV": {"r²SCAN": -0.39, "LAK": -0.41, "HSE06": -0.43}}, {"line": "Ga 2p of atom 36", "is": "a metal with a share of the trapped electrons", "neighbours": "O at 1.87, 1.90 and 1.97 Å; nearest metal In at 2.65 Å", "from_the_defect_Å": 1.51, "in_the_perfect_film": "O at 1.84, 1.85, 1.88, 1.89 and 2.32 Å; nearest metal Zn at 2.82 Å", "moved_from_there_Å": 0.35, "s_electrons_gained_in_r²SCAN": 0.09, "initial-state_shift_in_r²SCAN_eV": 0.18, "of_which_the_change_from_the_perfect_film_eV": 0.19, "shift_with_the_hole_eV": {"r²SCAN": -0.38, "LAK": -0.4, "HSE06": -0.41}}], "other_atoms_within_4_Å": {"columns": "the atom (and its neighbours), its distance from the defect in Å, its initial-state shift in r²SCAN, and the change in that from the perfect film, in eV", "rows": ["O 146 (In2Zn) 2.53 -0.29 0.13", "O 130 (In2Ga) 2.74 -0.55 0.08", "O 73 (InGaZn2) 2.85 -0.10 0.04", "Ga 47 (4 O) 2.87 0.14 0.23", "In 28 (5 O) 2.97 -0.08 0.00", "O 86 (InGaZn) 2.97 0.01 0.37", "O 72 (In3Ga) 2.98 0.23 -0.27", "O 148 (In2Ga) 3.00 -0.18 -0.23", "O 162 (In2GaZn) 3.09 0.07 -0.04", "O 80 (In3Zn) 3.18 -0.44 -0.26", "Zn 63 (4 O) 3.20 -0.30 0.07", "O 84 (InGa, was In2Ga) 3.20 -0.38 -0.26", "Zn 67 (4 O) 3.29 0.02 -0.17", "O 87 (In2Ga) 3.39 0.07 -0.20", "O 102 (In4) 3.71 -0.13 -0.30", "In 21 (5 O, was 6 O) 3.96 0.32 0.10"]}, "initial-state_shifts_in_r²SCAN_of_the_cell's_95_O": {"mean_change_from_the_perfect_film_of_the_12_within_4_Å_eV": -0.12, "greatest_eV": {"here": 0.74, "at_the_same_sites_in_the_perfect_film": 0.69}, "number_over_+0.8_eV": {"here": 0, "at_the_same_sites_in_the_perfect_film": 0}}, "mean_seconds_for_one_hole_on_16_vCPUs,_with_the_last_two_starting_from_r²SCAN's_orbitals": {"the start in PBEsol": 306, "r²SCAN": 550, "LAK": 614, "HSE06": 2983}, "run_times": ["r²SCAN ground state, with core levels and field gradients, in VASP, 2 runs (167 to 168 atoms): 425 to 530 s each on 16 vCPUs (Intel Xeon).", "single points with a core hole in r²SCAN, then LAK, then HSE06, in VASP, 3 runs (167 atoms): 4,224 to 4,710 s each on 16 vCPUs (AMD EPYC, Intel Xeon).", "LAK ground state, with core levels and field gradients, in VASP (167 atoms): 970 s on 16 vCPUs (AMD EPYC).", "HSE06 ground state, with core levels and field gradients, in VASP (167 atoms): 3,340 s on 16 vCPUs (Intel Xeon)."]}